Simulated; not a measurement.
{"formula": "AgPdIrF6", "space_group": "P4_2nm", "property": "altermagnetism and spin splitting", "method": {"name": "r²SCAN", "program": "dft", "known_error": "Its classing of a given order agreed with a second analysis for all 137 antiferromagnets in our tests, so it is as sure as the calculated order and structure."}, "notes": ["These values belong to the calculated collinear order, which may well not be the real one, and another order would have others.", "In the calculated order, spins are opposed in half of the Pd–Pd pairs at 5.00 Å and in half at 6.28 Å. The real crystal's pattern can be another.", "The values leave out spin–orbit coupling.", "The remaining notes are on the crystal's structure and ground state.", "The ground state's band edges weren't searched for again with spin–orbit coupling, so its gap with that may be too wide. The ground state's two gaps alone don't show whether spin–orbit coupling has inverted the bands.", "With spin–orbit coupling a gap in r²SCAN is usually too narrow, unless the bands are inverted, so it needn't be nearer the real one than the gap without.", "r²SCAN can choose the wrong magnetic order, or give one to a crystal that really has none."], "caution": "The crystal's structure or ground state is in some doubt; see the notes after the results.", "values": {"is_altermagnet": false, "largest_spin_moment_within_a_sphere_μB": 1.29, "best_other_order_less_best_altermagnet_meV_per_magnetic_atom": -12}, "structure": {"cell": {"a": 5.001, "c": 10.388}, "sites": [["Ag", "2a", 0, 0, 0], ["Pd", "2a", 0, 0, 0.3293], ["Ir", "2a", 0, 0, 0.6661], ["F", "4c", 0.1745, 0.1745, 0.5137], ["F", "4c", 0.1878, 0.1878, 0.8119], ["F", "4c", 0.2166, 0.2166, 0.171]], "relaxed_in": "r²SCAN", "starting_structure": "a calculated one from the Alexandria database"}, "ground_state": {"method": "r²SCAN", "program": "dft", "energy_above_hull_meV_per_atom": 58, "magnetic_order": "antiferromagnetic"}, "notes_on_the_results": {"notes": ["It isn't an altermagnet, since a translation takes one spin's atoms to the other's, which makes the two spins' bands the same at every k-point. Of the orders that were searched, the best altermagnet lies 12 meV per Pd higher.", "The remaining notes are on the crystal's structure and ground state.", "Without a U, the gap in r²SCAN of a compound with moments on an open d shell can be several times too narrow."]}}